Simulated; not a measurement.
{"formula": "Ag4(SO4)Te", "space_group": "P2_13", "property": "surface energy and band edges", "of": {"face": "(1 1 0)", "termination": "Ag, with O at 0.16 Å, Ag at 0.32 Å and Te at 0.57 Å beneath it as cut"}, "method": {"name": "r²SCAN on a slab", "program": "dft"}, "notes": ["The slab is bare and stoichiometric. A learned potential (PET-OMat) chose its cut and starting positions, from which r²SCAN relaxed it, with its middle held.", "The values leave out spin–orbit coupling.", "The remaining notes are on the crystal's structure and ground state.", "r²SCAN puts Cu's and Ag's filled d levels too high, so such a compound's gap is typically 0.8 to 1.5 eV too narrow, and can close."], "caution": "Some of these results are doubtful; see the notes after them.", "values": {"surface_energy_J_per_m2": null, "ionisation_energy_eV": null, "electron_affinity_eV": null}, "structure": {"cell": {"a": 8.741}, "sites": [["Ag", "4a", -0.0093, -0.0093, -0.0093], ["Ag", "12b", 0.0256, 0.0976, 0.2919], ["Te", "4a", 0.6791, 0.6791, 0.6791], ["S", "4a", 0.3737, 0.3737, 0.3737], ["O", "4a", 0.2769, 0.2769, 0.2769], ["O", "12b", 0.0395, 0.5127, 0.7799]], "relaxed_in": "r²SCAN", "starting_structure": "a calculated one from the Materials Project", "slab": {"atoms": 120, "thickness_A": 18.5, "surface_cell": {"a": 8.74, "b": 12.36, "gamma": 90.0}}}, "ground_state": {"method": "r²SCAN", "program": "dft", "energy_above_hull_meV_per_atom": 0, "magnetic_order": "none"}, "notes_on_the_results": {"notes": ["More than 3.5 Å below the face, neighbouring atoms move 0.5 Å against each other as the slab relaxes, so it may no longer be a piece of this crystal. So its figures are unreliable, and none is given as a value.", "The cut breaks 13.0 Ag–Ag (2.81 to 2.95 Å), 7.4 Ag–Te (2.78 to 2.83 Å) and 5.6 Ag–O (2.39 to 2.70 Å) bonds per nm², for the two new faces together.", "The remaining notes are on the crystal's structure and ground state.", "The crystal's relaxation moved far from the starting structure."], "on_the_method": {"known_error": "None applies, since it gives no value."}}, "run_times": {"this_property": ["The learned potential PET-OMat, first guess at the structure, which DFT may not use (40 atoms): 12 s on 4 vCPUs (AMD EPYC).", "The learned potential PET-OMat, screening and relaxations of candidate slabs, 4 runs: from 4.0 min (at most 128 atoms, 1 face) to 8.8 min (at most 128 atoms, 6 faces) on 16 vCPUs, summing to 22 min.", "r²SCAN relaxation in a fixed cell (80 atoms, 4 k-points, cell with vacuum, 11 steps): 7 s on one H100 GPU.", "r²SCAN relaxation in a fixed cell, 8 runs (cell with vacuum): from 65 s (80 atoms, 4 k-points, 9 steps) to 5.8 min (120 atoms, 6 k-points, 9 steps) on 16 vCPUs (AMD EPYC), summing to 23 min.", "r²SCAN single point, 13 runs: from 42 s (80 atoms, 9 k-points, cell with vacuum) to 5.2 min (160 atoms, 25 k-points, cell with vacuum) on 16 vCPUs (AMD EPYC), summing to 27 min.", "r²SCAN single point, 4 runs (40 atoms): from 27 s (3×3×3 k-mesh) to 85 s (72 k-points) on 4 vCPUs, summing to 3.5 min.", "r²SCAN single point, 2 runs: 5 s (80 atoms, 9 k-points, cell with vacuum) and 10 s (40 atoms, 325 k-points) on one H100 GPU.", "r²SCAN single point with band energies, 4 runs (cell with vacuum): from 5.0 min (120 atoms, 9 k-points, bands at 16 k-points) to 7.1 min (120 atoms, 12 k-points, bands at 14 k-points) on 16 vCPUs (AMD EPYC), summing to 25 min.", "r²SCAN single point with band energies (40 atoms, 3×3×3 k-mesh, bands at 1 k-point): 30 s on 4 vCPUs (AMD EPYC).", "HSE06 single point with band energies (40 atoms, 3×3×3 k-mesh, bands at 1 k-point): 77 s on 32 vCPUs (AMD EPYC).", "HSE06 single point (80 atoms, 4 k-points, cell with vacuum): 39 min on 32 vCPUs (AMD EPYC).", "Together these used 48 vCPU-hours and 21 s of an H100.", "These runs were for 6 cuts of its faces together."]}}